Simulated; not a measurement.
{"material": "amorphous Al₀.₈Hf₀.₂O₁.₆ on monolayer MoSe₂", "family": "amorphous insulators on monolayer channels", "design": {"channel": "MoSe2", "host": "Al", "guest": "Hf", "share": 0.2, "nitrogen": 0}, "what": "one periodic stack of amorphous Al₀.₈Hf₀.₂O₁.₆ and monolayer MoSe₂, with two interfaces", "formula": "Al44Hf11Mo12H8O92Se24", "method": "A stack is periodic, with one perfect trigonal prismatic sheet of 12 formula units between the two faces of a film of the insulator. The film was melted and quenched alone by the learned potential PET-MAD, with every mass set to 25 u, and four hydrogens on each face, which extra anions balance (two H₂O in an oxide). Restraints kept it within 21 Å, the anions apart, and each hydrogen on an anion near its face. That potential, with D3's dispersion, laid the sheet on the film and set the stack's height. Then r²SCAN+rVV10 relaxed its atoms for up to about eight steps at Γ, and r²SCAN at one other k-point lined up the sheet and the film's middle by the potentials at their atoms. The insulator's edges are medians over 6 cells of the glass alone, which PET-MAD quenched and r²SCAN relaxed. They are from PBE0 with 1/ε∞ of exact exchange, in one snapshot of PET-MAD's zero-point and 300 K vibrations. The sheet is cut from the 2H crystal, as r²SCAN+rVV10 relaxes that. Its edges are the free sheet's in HSE06, each moved as spin–orbit coupling moves r²SCAN's. The code is our DFT code, but for the crystal, the spin–orbit shifts and the glass's ε∞, which are VASP's.", "check_against_measurements": {"summary": "This method failed its check, against 20 barriers for holes by photoemission on MoS₂ and WS₂ of one or more layers. A change of insulator was 1.31 eV off (root mean square), where 0.5 was allowed and predicting no change gives 1.28. The values were 1.0 eV off, and the worst, one each of TiO₂ and ZnO, 2.5 eV. Three changes of channel on silica were 0.95 eV off, against 0.57. Six conduction edges by internal photoemission were from 0.4 eV too low to 1.4 eV too high. These figures are from before hydrogen was tethered to the anions in the melt. The channel's gap, which the barrier for electrons subtracts, is unchecked, as are the density, the permittivity and the bonds.", "properties": {}}, "caveats": ["The barriers rest on the dipoles of the film's faces, which the potential and the assumed amount of hydrogen set, and the standard errors leave that out. The potential feels no long-range field, and nothing keeps a film unpolarised. So a stack's barriers are for the film's middle, between faces whose own can differ by 2 eV. An insulator that is grown on a sheet may meet it quite differently, and its screening of the sheet's gap isn't included.", "A stack has a gap if r²SCAN gives it over 0.3 eV at its one k-point. The others are averaged in, and the mean is unsound if they are the majority.", "By our own rule, a cell is partly crystallised if its cations' strongest Bragg peak is over half a perfect crystal's. Glassy ones have 0.15 to 0.4 of it, and some lie between.", "The hybrid's gaps of these glasses can miss those of real films by about 2 eV either way. Silica's is 9.9 eV against a measured 8.9 (Afanas'ev and Stesmans, 2000).", "The quick quench leaves defects in some films, such as molecules of water, or silicon with under four anions."], "this_stack": {"electron_barrier_ev": 2.108, "hole_barrier_ev": 3.169, "r2scan_gap_at_one_k_point_ev": 1.947}, "mean_of_all_stacks": {"electron_barrier_ev": 2.006, "hole_barrier_ev": 3.273, "percent_with_a_gap": 100.0}, "partly_crystallised": false, "strongest_bragg_peak_of_the_cations": 0.182, "closest_pair_across_without_hydrogen": {"atoms": "Se–Al", "angstrom": 2.62}, "hydrogens_on_no_anion": 0, "oxygens_with_two_or_more_hydrogens": 0, "quench_ps": 13.8, "structure_from_learned_potential": {"lattice_angstrom": [[11.46, 0.0, 0.0], [-5.73, 9.924, 0.0], [0.0, 0.0, 25.393]], "sites_fractional": [["Mo", 0.168, 0.6523, 0.058], ["Se", 0.8351, 0.319, 0.9924], ["Se", 0.836, 0.3195, 0.122], ["Mo", 0.3349, 0.9859, 0.058], ["Se", 0.0021, 0.6524, 0.9922], ["Se", 0.0007, 0.653, 0.1229], ["Mo", 0.1689, 0.1534, 0.0576], ["Se", 0.8359, 0.8195, 0.9916], ["Se", 0.8317, 0.8161, 0.121], ["Mo", 0.3353, 0.4863, 0.0574], ["Se", 0.0029, 0.1531, 0.9922], ["Se", 0.0022, 0.1529, 0.1228], ["Mo", 0.5007, 0.8181, 0.0578], ["Se", 0.1707, 0.4879, 0.992], ["Se", 0.1685, 0.4856, 0.1228], ["Mo", 0.5021, 0.321, 0.0578], ["Se", 0.1691, 0.9864, 0.9924], ["Se", 0.1677, 0.9863, 0.1227], ["Mo", 0.667, 0.6515, 0.0559], ["Se", 0.3356, 0.3198, 0.9922], ["Se", 0.335, 0.3202, 0.123], ["Mo", 0.8371, 0.9858, 0.0578], ["Se", 0.4987, 0.6523, 0.9913], ["Se", 0.5026, 0.6527, 0.1224], ["Mo", 0.6691, 0.1532, 0.058], ["Se", 0.3337, 0.8187, 0.993], ["Se", 0.3354, 0.8196, 0.1233], ["Mo", 0.8351, 0.4861, 0.0573], ["Se", 0.5014, 0.1541, 0.9938], ["Se", 0.5021, 0.1537, 0.1225], ["Mo", 0.0011, 0.8187, 0.0573], ["Se", 0.6683, 0.4846, 0.9914], ["Se", 0.6688, 0.488, 0.1224], ["Mo", 0.0028, 0.3196, 0.0573], ["Se", 0.6704, 0.9851, 0.9941], ["Se", 0.6689, 0.9853, 0.1229], ["O", 0.5018, 0.217, 0.469], ["Al", 0.5508, 0.907, 0.8519], ["O", 0.7387, 0.2429, 0.7761], ["O", 0.3912, 0.2012, 0.3332], ["O", 0.7041, 0.1852, 0.5221], ["Hf", 0.5054, 0.4142, 0.3199], ["O", 0.1375, 0.9078, 0.5944], ["Al", 0.7928, 0.4106, 0.7969], ["Al", 0.4789, 0.2527, 0.8104], ["O", 0.4137, 0.7335, 0.8442], ["O", 0.9505, 0.9073, 0.2198], ["O", 0.7217, 0.168, 0.3076], ["O", 0.4079, 0.9923, 0.3998], ["O", 0.8632, 0.8422, 0.8265], ["O", 0.4647, 0.5373, 0.7623], ["O", 0.2577, 0.955, 0.493], ["O", 0.8737, 0.5617, 0.836], ["O", 0.9762, 0.4168, 0.5745], ["Al", 0.8814, 0.2752, 0.4228], ["Al", 0.2904, 0.5775, 0.8727], ["Al", 0.8264, 0.9811, 0.5681], ["O", 0.9236, 0.1577, 0.549], ["Al", 0.6589, 0.2593, 0.2701], ["Al", 0.2309, 0.8169, 0.6073], ["O", 0.1884, 0.1698, 0.6678], ["O", 0.3514, 0.4152, 0.2882], ["O", 0.1734, 0.6505, 0.5798], ["Al", 0.1255, 0.7868, 0.7258], ["Al", 0.9887, 0.8245, 0.3943], ["O", 0.092, 0.4705, 0.6777], ["Al", 0.4486, 0.8512, 0.4124], ["O", 0.0682, 0.1423, 0.3487], ["Al", 0.1104, 0.2832, 0.3891], ["O", 0.0936, 0.399, 0.2718], ["Al", 0.2407, 0.5932, 0.4174], ["O", 0.899, 0.9212, 0.7209], ["Al", 0.4162, 0.0344, 0.4658], ["O", 0.4613, 0.5947, 0.5582], ["Al", 0.9208, 0.7334, 0.8223], ["O", 0.2544, 0.2369, 0.4117], ["Al", 0.8246, 0.9455, 0.7887], ["O", 0.4832, 0.2149, 0.8742], ["Al", 0.8518, 0.7515, 0.7114], ["O", 0.2231, 0.4628, 0.3744], ["O", 0.8374, 0.3468, 0.2484], ["O", 0.3096, 0.4453, 0.8572], ["O", 0.5031, 0.9406, 0.4757], ["O", 0.3197, 0.6541, 0.2842], ["Hf", 0.0562, 0.9781, 0.6526], ["O", 0.1858, 0.3962, 0.5433], ["O", 0.9096, 0.7689, 0.6476], ["Hf", 0.0883, 0.9336, 0.5169], ["Al", 0.1233, 0.5133, 0.537], ["O", 0.8721, 0.5288, 0.6289], ["O", 0.4962, 0.9426, 0.792], ["O", 0.4171, 0.3503, 0.5777], ["Al", 0.5529, 0.5058, 0.5336], ["Al", 0.4011, 0.8196, 0.2945], ["O", 0.4348, 0.4371, 0.4806], ["Hf", 0.9686, 0.0105, 0.2847], ["O", 0.7591, 0.9236, 0.3084], ["O", 0.6628, 0.4208, 0.5397], ["Al", 0.9136, 0.2706, 0.2928], ["O", 0.6539, 0.2282, 0.6166], ["O", 0.4989, 0.134, 0.2468], ["O", 0.8713, 0.2168, 0.6708], ["Al", 0.6788, 0.3115, 0.4929], ["O", 0.9617, 0.3071, 0.3615], ["Al", 0.3264, 0.4368, 0.5824], ["O", 0.5109, 0.3686, 0.6904], ["O", 0.4015, 0.9102, 0.6084], ["O", 0.7066, 0.0187, 0.606], ["Hf", 0.7628, 0.9949, 0.6837], ["O", 0.6669, 0.868, 0.7548], ["Al", 0.6784, 0.0398, 0.4844], ["O", 0.1803, 0.0572, 0.2832], ["O", 0.8374, 0.3984, 0.4546], ["O", 0.9284, 0.1452, 0.2586], ["O", 0.5136, 0.9953, 0.8969], ["O", 0.9084, 0.0093, 0.6305], ["O", 0.1174, 0.5546, 0.4696], ["Al", 0.0741, 0.2316, 0.5135], ["O", 0.6105, 0.7761, 0.6626], ["Al", 0.3467, 0.0769, 0.2811], ["O", 0.6872, 0.6412, 0.7255], ["O", 0.3076, 0.907, 0.3012], ["O", 0.13, 0.1183, 0.522], ["Al", 0.0575, 0.6076, 0.8246], ["Al", 0.2574, 0.8849, 0.3686], ["O", 0.1956, 0.7332, 0.7769], ["Al", 0.7875, 0.8202, 0.4812], ["Al", 0.0391, 0.5531, 0.6314], ["Hf", 0.8413, 0.6481, 0.5826], ["O", 0.9657, 0.4587, 0.7781], ["O", 0.9903, 0.6779, 0.4073], ["Al", 0.7321, 0.7886, 0.3483], ["O", 0.9531, 0.8786, 0.4544], ["Al", 0.5273, 0.0548, 0.6352], ["O", 0.6399, 0.5692, 0.6056], ["Al", 0.258, 0.5233, 0.6992], ["O", 0.9005, 0.8298, 0.3395], ["O", 0.36, 0.5148, 0.6475], ["O", 0.1846, 0.3931, 0.7502], ["Al", 0.5737, 0.4777, 0.7437], ["Hf", 0.8245, 0.2322, 0.5926], ["O", 0.1561, 0.9544, 0.3805], ["O", 0.7329, 0.9304, 0.5076], ["Al", 0.2576, 0.4916, 0.3023], ["O", 0.0313, 0.2727, 0.4519], ["Al", 0.5882, 0.097, 0.7562], ["O", 0.6411, 0.3982, 0.2815], ["O", 0.7444, 0.1175, 0.4255], ["O", 0.5392, 0.9321, 0.2525], ["O", 0.382, 0.6853, 0.7278], ["O", 0.1835, 0.9591, 0.712], ["O", 0.9553, 0.6607, 0.5198], ["Al", 0.4137, 0.3018, 0.4414], ["Al", 0.6572, 0.9948, 0.3085], ["O", 0.9601, 0.7232, 0.7527], ["O", 0.5364, 0.4222, 0.3986], ["O", 0.6731, 0.6421, 0.4919], ["O", 0.7051, 0.7945, 0.4169], ["O", 0.4176, 0.6763, 0.4332], ["O", 0.1365, 0.7225, 0.6653], ["Hf", 0.3336, 0.1642, 0.707], ["O", 0.6317, 0.4063, 0.7907], ["Hf", 0.5613, 0.3393, 0.6178], ["O", 0.3495, 0.2745, 0.7809], ["Al", 0.5323, 0.6417, 0.6207], ["O", 0.4615, 0.139, 0.7601], ["Al", 0.9671, 0.5801, 0.4614], ["Al", 0.3649, 0.7745, 0.7803], ["O", 0.8887, 0.1146, 0.7618], ["Al", 0.3146, 0.4059, 0.7926], ["O", 0.6009, 0.0366, 0.6948], ["O", 0.0729, 0.7723, 0.8548], ["O", 0.2663, 0.7438, 0.3898], ["O", 0.5231, 0.8745, 0.3492], ["O", 0.1389, 0.5653, 0.8701], ["O", 0.5929, 0.623, 0.3438], ["Al", 0.2146, 0.1249, 0.3538], ["O", 0.4271, 0.1421, 0.6455], ["Hf", 0.9703, 0.307, 0.7371], ["O", 0.8726, 0.8483, 0.5501], ["O", 0.7244, 0.9561, 0.8513], ["Hf", 0.5455, 0.6012, 0.4258], ["Al", 0.5593, 0.7066, 0.7295], ["H", 0.8836, 0.4357, 0.2337], ["H", 0.523, 0.0073, 0.2411], ["H", 0.1006, 0.3605, 0.2389], ["H", 0.0022, 0.8627, 0.2171], ["H", 0.1555, 0.8571, 0.854], ["H", 0.7619, 0.9339, 0.8811], ["H", 0.5758, 0.0406, 0.9251], ["H", 0.4832, 0.1323, 0.8828]]}, "structure_after_r2scan": {"lattice_angstrom": [[11.46, 0.0, 0.0], [-5.73, 9.924, 0.0], [0.0, 0.0, 25.393]], "sites_fractional": [["Mo", 0.2608, 0.699, 0.0519], ["Se", 0.9267, 0.3652, 0.9848], ["Se", 0.9322, 0.3668, 0.1157], ["Mo", 0.4296, 0.0335, 0.0521], ["Se", 0.0959, 0.6993, 0.9854], ["Se", 0.0944, 0.6999, 0.1168], ["Mo", 0.2629, 0.2005, 0.0503], ["Se", 0.9303, 0.8665, 0.9841], ["Se", 0.9286, 0.8662, 0.1139], ["Mo", 0.4304, 0.5331, 0.0498], ["Se", 0.0963, 0.1987, 0.984], ["Se", 0.0954, 0.2003, 0.1154], ["Mo", 0.5952, 0.8655, 0.0517], ["Se", 0.2654, 0.5374, 0.9839], ["Se", 0.2623, 0.5306, 0.1153], ["Mo", 0.5961, 0.3677, 0.0514], ["Se", 0.2646, 0.0333, 0.9854], ["Se", 0.2611, 0.0334, 0.1166], ["Mo", 0.7628, 0.6995, 0.0494], ["Se", 0.4305, 0.3662, 0.9847], ["Se", 0.4285, 0.367, 0.1163], ["Mo", 0.9295, 0.0333, 0.0498], ["Se", 0.5963, 0.7014, 0.9845], ["Se", 0.5966, 0.6982, 0.116], ["Mo", 0.7632, 0.2, 0.0515], ["Se", 0.4263, 0.8644, 0.9882], ["Se", 0.4283, 0.8653, 0.1176], ["Mo", 0.9294, 0.5328, 0.0506], ["Se", 0.596, 0.2013, 0.9874], ["Se", 0.5978, 0.2017, 0.1174], ["Mo", 0.0962, 0.8663, 0.0502], ["Se", 0.7624, 0.5317, 0.9847], ["Se", 0.7636, 0.5349, 0.1161], ["Mo", 0.096, 0.366, 0.0488], ["Se", 0.7605, 0.0323, 0.9859], ["Se", 0.7641, 0.0327, 0.1169], ["O", 0.4803, 0.2076, 0.4703], ["Al", 0.529, 0.8907, 0.8543], ["O", 0.6817, 0.2086, 0.7968], ["O", 0.3693, 0.1921, 0.3337], ["O", 0.6815, 0.1755, 0.5242], ["Hf", 0.4844, 0.4049, 0.321], ["O", 0.1143, 0.8959, 0.5959], ["Al", 0.7607, 0.3829, 0.802], ["Al", 0.4549, 0.2348, 0.8119], ["O", 0.3855, 0.7181, 0.8517], ["O", 0.9144, 0.8843, 0.2236], ["O", 0.6967, 0.1587, 0.3078], ["O", 0.3868, 0.9839, 0.4012], ["O", 0.8454, 0.8281, 0.8264], ["O", 0.4483, 0.5298, 0.766], ["O", 0.2363, 0.946, 0.4944], ["O", 0.8507, 0.5417, 0.8361], ["O", 0.9584, 0.4087, 0.5756], ["Al", 0.8576, 0.265, 0.4237], ["Al", 0.2647, 0.557, 0.881], ["Al", 0.8036, 0.9719, 0.5709], ["O", 0.903, 0.1486, 0.5519], ["Al", 0.6347, 0.2491, 0.2689], ["Al", 0.2106, 0.8082, 0.6093], ["O", 0.163, 0.1593, 0.6714], ["O", 0.3293, 0.4065, 0.2902], ["O", 0.1552, 0.643, 0.5807], ["Al", 0.1044, 0.7742, 0.7274], ["Al", 0.9665, 0.8163, 0.3961], ["O", 0.0779, 0.4626, 0.6783], ["Al", 0.4262, 0.8418, 0.4133], ["O", 0.0445, 0.1316, 0.3502], ["Al", 0.0859, 0.2732, 0.3899], ["O", 0.0708, 0.3868, 0.272], ["Al", 0.2176, 0.5846, 0.4177], ["O", 0.881, 0.9116, 0.723], ["Al", 0.395, 0.025, 0.4672], ["O", 0.4429, 0.5864, 0.5595], ["Al", 0.8989, 0.7158, 0.824], ["O", 0.2329, 0.2289, 0.4126], ["Al", 0.8058, 0.9339, 0.7907], ["O", 0.4384, 0.1899, 0.8761], ["Al", 0.8321, 0.7411, 0.714], ["O", 0.1974, 0.4529, 0.3751], ["O", 0.8123, 0.3325, 0.2463], ["O", 0.2905, 0.4316, 0.8601], ["O", 0.4804, 0.9296, 0.477], ["O", 0.2944, 0.6447, 0.2858], ["Hf", 0.0334, 0.9675, 0.6551], ["O", 0.1656, 0.3879, 0.5439], ["O", 0.8887, 0.7584, 0.65], ["Hf", 0.0673, 0.9244, 0.5185], ["Al", 0.1045, 0.5064, 0.5377], ["O", 0.8547, 0.52, 0.6299], ["O", 0.4637, 0.9169, 0.7949], ["O", 0.3959, 0.3412, 0.5792], ["Al", 0.5337, 0.4967, 0.5351], ["Al", 0.3774, 0.8107, 0.2951], ["O", 0.4153, 0.4284, 0.4821], ["Hf", 0.9443, 0.0001, 0.2862], ["O", 0.736, 0.9159, 0.3106], ["O", 0.6416, 0.4108, 0.5411], ["Al", 0.8891, 0.2607, 0.2928], ["O", 0.6347, 0.2204, 0.6196], ["O", 0.4741, 0.1253, 0.245], ["O", 0.8548, 0.2106, 0.6722], ["Al", 0.6568, 0.3018, 0.4943], ["O", 0.9365, 0.2952, 0.3621], ["Al", 0.3067, 0.4289, 0.5829], ["O", 0.4912, 0.359, 0.6923], ["O", 0.3809, 0.9017, 0.6131], ["O", 0.6841, 0.0116, 0.6091], ["Hf", 0.7419, 0.9874, 0.6867], ["O", 0.6484, 0.8591, 0.7566], ["Al", 0.6556, 0.0301, 0.4862], ["O", 0.1575, 0.0493, 0.2837], ["O", 0.815, 0.3887, 0.456], ["O", 0.9063, 0.1352, 0.2594], ["O", 0.529, 0.0091, 0.8964], ["O", 0.8842, 0.9976, 0.6331], ["O", 0.0951, 0.546, 0.4705], ["Al", 0.0516, 0.2219, 0.5149], ["O", 0.5897, 0.7667, 0.6647], ["Al", 0.3238, 0.0693, 0.2807], ["O", 0.667, 0.6307, 0.727], ["O", 0.286, 0.8999, 0.3022], ["O", 0.1075, 0.1085, 0.524], ["Al", 0.0297, 0.5834, 0.8248], ["Al", 0.2365, 0.8782, 0.3695], ["O", 0.1656, 0.707, 0.7775], ["Al", 0.7657, 0.8115, 0.4831], ["Al", 0.0215, 0.5446, 0.6324], ["Hf", 0.822, 0.64, 0.5846], ["O", 0.9286, 0.4248, 0.778], ["O", 0.9653, 0.6681, 0.4088], ["Al", 0.709, 0.7808, 0.3503], ["O", 0.9313, 0.8698, 0.4564], ["Al", 0.5102, 0.0471, 0.6383], ["O", 0.6208, 0.5607, 0.607], ["Al", 0.2437, 0.5168, 0.7003], ["O", 0.877, 0.8216, 0.342], ["O", 0.3427, 0.507, 0.6485], ["O", 0.173, 0.3864, 0.7511], ["Al", 0.5536, 0.467, 0.7461], ["Hf", 0.8051, 0.2259, 0.5947], ["O", 0.134, 0.9459, 0.3819], ["O", 0.7123, 0.9228, 0.5099], ["Al", 0.2339, 0.4819, 0.3029], ["O", 0.0073, 0.262, 0.4531], ["Al", 0.5538, 0.0741, 0.7625], ["O", 0.6189, 0.3884, 0.282], ["O", 0.7207, 0.1077, 0.4272], ["O", 0.5156, 0.9224, 0.2531], ["O", 0.3628, 0.6739, 0.7312], ["O", 0.1618, 0.9464, 0.7133], ["O", 0.9351, 0.6525, 0.5213], ["Al", 0.392, 0.2926, 0.4425], ["Al", 0.6334, 0.9858, 0.3091], ["O", 0.9397, 0.7102, 0.7543], ["O", 0.5145, 0.4123, 0.3997], ["O", 0.6531, 0.6332, 0.4933], ["O", 0.6819, 0.7863, 0.419], ["O", 0.3942, 0.6661, 0.4338], ["O", 0.1161, 0.7118, 0.6667], ["Hf", 0.3118, 0.1543, 0.7087], ["O", 0.607, 0.3906, 0.7924], ["Hf", 0.5391, 0.329, 0.6196], ["O", 0.3305, 0.2651, 0.7818], ["Al", 0.5141, 0.6339, 0.622], ["O", 0.4264, 0.1155, 0.7618], ["Al", 0.9444, 0.571, 0.4628], ["Al", 0.3344, 0.7495, 0.7861], ["O", 0.8686, 0.1058, 0.7627], ["Al", 0.2993, 0.3974, 0.7958], ["O", 0.5834, 0.0336, 0.6992], ["O", 0.0494, 0.75, 0.8566], ["O", 0.2432, 0.736, 0.3912], ["O", 0.4993, 0.8655, 0.3497], ["O", 0.1112, 0.5372, 0.8684], ["O", 0.5713, 0.6144, 0.3458], ["Al", 0.1923, 0.1164, 0.3546], ["O", 0.4047, 0.1334, 0.6463], ["Hf", 0.9661, 0.2981, 0.736], ["O", 0.8506, 0.8387, 0.5524], ["O", 0.7023, 0.9358, 0.8517], ["Hf", 0.5237, 0.5916, 0.4274], ["Al", 0.5405, 0.6974, 0.7318], ["H", 0.8596, 0.421, 0.2312], ["H", 0.4989, 0.9957, 0.2403], ["H", 0.0773, 0.335, 0.2432], ["H", 0.9693, 0.8431, 0.2196], ["H", 0.1315, 0.8349, 0.8584], ["H", 0.743, 0.9288, 0.884], ["H", 0.6188, 0.0827, 0.9023], ["H", 0.4579, 0.1197, 0.8864]]}, "definitions": "The barrier for holes is the channel's valence edge less the insulator's, and that for electrons is the insulator's conduction edge less the channel's. By our own rule, the glass's valence edge passes over one filled level for every 20 anions, which in oxides usually puts it 0.2 to 0.7 eV under the highest, and with nitrogen can put it further. Its conduction edge passes over up to as many empty levels that are spread over fewer than ten atoms.", "run_times": ["r²SCAN and HSE06 on the channel in our DFT code, 2 runs (3 to 12 atoms): 10 to 58 s each on 16 vCPUs (AMD EPYC).", "melt, quench and vibrations of the glass with PET-MAD, 6 runs (117 atoms): 940 to 1,363 s each on 4 vCPUs (Intel Xeon).", "r²SCAN relaxation of the glass in our DFT code, 6 runs (117 atoms): 84 to 136 s each on 16 vCPUs (AMD EPYC).", "levels of the glass in our DFT code, once with HSE06 and twice with dielectric-dependent PBE0, 6 runs (117 atoms): 218 to 411 s each on 16 vCPUs (AMD EPYC).", "melt and quench of the film with PET-MAD, 16 runs (155 atoms): 2,540 to 5,944 s each on 4 vCPUs (AMD EPYC).", "relaxation of the sheet on the film with PET-MAD and D3, 16 runs (191 atoms): 430 to 1,486 s each on 4 vCPUs (AMD EPYC, Intel Xeon).", "r²SCAN+rVV10 relaxation of the stack in our DFT code, 16 runs (191 atoms): 97 to 291 s each on 16 vCPUs (AMD EPYC)."]}